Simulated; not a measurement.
{"formula": "NpOs2Si2", "space_group": "I4/mmm", "property": "optical response and colour of a metal", "method": {"name": "r²SCAN", "program": "dft", "known_error": "In our tests on 21 metals, its reflectance near 633 nm missed the measured one by 4 percentage points in the median, but by 19 to 28 in copper, TiN and AuAl₂, and in an earlier test by 38 in VN."}, "notes": ["The spectrum is that of independent particles, without local fields or spin–orbit coupling. The free electrons' damping isn't calculated, but taken as 0.1 eV. The transitions between bands are smeared by 0.1 eV, and their lifetimes, which would smooth peaks and dips, are left out.", "A reflectance is a flat surface's at normal incidence, and the colour is that of its mirror reflection in daylight. They and ε are means over polarisations. The film is free-standing and has that mean ε, and the sunlight is AM1.5G. The sphere is far smaller than the wavelength, and a value for a range is a mean over photon energy.", "These are the figures of the magnetic order that is given, and can change much with that order. The plasma energy and colour can be far off if the moments are false. Correlation, which makes the electrons of a narrow f band heavier, is left out, so the real plasma energies are probably lower. r²SCAN misplaces the f levels of Np, so the transitions from or to them are unreliable.", "The lowest plasmon is taken as the first energy at which ε₁ rises through zero with an ε₂ under 2, or under 5 if that zero is sharp. The strongest peak of energy loss can lie far higher. Over 8 eV ε₁ often grazes zero, so the plasmon can be many eV wide, and another zero could have counted. Its energy hasn't been tested against measurement.", "The remaining notes are on the crystal's structure and ground state.", "A partly filled 5f shell has several states in r²SCAN, and a calculation can end in one that is up to 0.1 eV per atom above the lowest, with another gap and another ranking of the magnetic orders. In our tests, r²SCAN's volumes for metals with moments on uranium, plutonium or americium ran from 6% too small to 15% too large.", "The ground state's moments on neptunium are the spins alone, without the orbital moments that spin–orbit coupling brings. The real moments on neptunium, and their order, may be quite different, and in many such metals they vanish.", "DFT can miss strong correlation in the 5f bands of neptunium, so the real states at the Fermi level may be quite different.", "r²SCAN can give a metal moments that are too large, or that the real one lacks, and can choose the wrong order."], "values": {"unscreened_plasma_energy_of_free_electrons_eV": 3.79, "polarisation_of_plasmon_and_onset": "along c", "lowest_plasmon_eV": 18.29, "interband_onset_eV": null, "reflectance_percent": {"450 nm": 41, "550 nm": 43, "633 nm": 44, "650 nm": 44}, "permittivity_at_633_nm": {"ε1": 3.8, "ε2": 14}, "interband_ε2": {"0.5 eV": 39, "0.75 eV": 36, "1 eV": 30, "1.25 eV": 21, "1.5 eV": 20, "2 eV": 14, "3 eV": 13, "5 eV": 9.7}, "colour_CIELAB": {"L*": 72, "a*": 0, "b*": 1, "C*": 2}, "sunlight_absorbed_by_an_opaque_piece_percent": 49, "daylight_through_a_10_nm_film_percent": 32, "width_of_hyperbolic_range_eV": null, "absorption_of_a_small_sphere_in_water_um2_per_um3": {"400 to 700 nm": 14, "700 to 1350 nm": 6.5}, "mean_interband_ε2_from_800_to_2500_nm": 29}, "structure": {"cell": {"a": 4.183, "c": 9.662}, "sites": [["Np", "2a", 0, 0, 0], ["Os", "4d", 0, 0.5, 0.25], ["Si", "4e", 0, 0, 0.3699]], "relaxed_in": "r²SCAN", "starting_structure": "a calculated one from the Materials Project"}, "ground_state": {"method": "r²SCAN", "program": "dft", "energy_above_hull_meV_per_atom": 0, "magnetic_order": "ferromagnetic", "kind_of_order_is_decided_in_this_method": false}, "notes_on_the_results": {"notes": ["The free electrons' plasma energy is 3.79 eV (3.4 across c and 4.5 along c). The plasmon is given for light polarised along c, where the crystal conducts best. That polarisation's ε₁ first rises through zero at 1.59 eV, but with an ε₂ of 16 that is too damped to count as a plasmon. The lowest zero that is sharp, or has little loss, is the plasmon at 18.29 eV.", "For light polarised along c, the ε₂ of the transitions between bands is already over 1 at 0.3 eV, the lowest energy that is looked at, so no onset is given. A clear window, in which it stays under 1 just above the plasmon, is looked for only where the plasmon lies under 5 eV.", "At 633 nm, depending on the polarisation, the reflectance runs from 39 to 49%, a contrast of 10 points.", "The absorption of a small sphere of it in water has no strong, clear peak between 0.5 and 5 eV, but rises to 40 μm² per μm³ by 5 eV. The sphere's plasmon needs ε₁ near −3.5 and a small ε₂.", "From 0.51 eV to 1.65 eV, ε₁ is negative for one polarisation and positive for another, and that is the widest of several such stretches. But to count as hyperbolic it has to be larger in size than ε₂ in both, and no such range is 0.05 eV wide. Within that stretch it comes nearest at 0.76 eV, where ε is 8.9 + 36i across c and −25 + 47i along c.", "The order of its spins splits polarisations that the structure makes alike, so its contrast between polarisations and any hyperbolic range may owe something to that order, and aren't given as values."]}, "run_times": {"this_property": ["r²SCAN single point with independent-particle optics (5 atoms, 1,125 k-points, 48 empty bands, spin-polarised): 12 min on 4 vCPUs (AMD EPYC)."]}}